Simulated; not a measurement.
{"material": "amorphous Si₅₁Li₃₃B₁₆ oxide", "nominal_atomic_percent": {"B": 6.6, "Li": 13.61, "O": 58.76, "Si": 21.03}, "how_its_cells_were_made": "The learned potential PET-MAD-S 1.6 cooled 6 melts of about 99 atoms (starting temperature 3900 to 4200 K) at 110 to 120 K/ps, with its pressure corrected to DFT's, to 45% of their starting temperature, and then to 300 K in a few ps. VASP, in r²SCAN+rVV10 without spin, then relaxed each glass's atoms and volume at 0 K. Springs kept the hot anions from pairing. So fast a quench leaves more disorder than a real glass has, and the composition may really crystallise or unmix.", "cell": "Number 6 of 6. One cell's values scatter about the glass's.", "atoms_in_the_cell": {"B": 6, "Li": 14, "O": 58, "Si": 21}, "structure": {"method": "A learned potential's quench, last relaxed in r²SCAN+rVV10 by our DFT code.", "cubic_cell_side_angstrom": 10.747, "positions_angstrom": {"B": [[6.04, 1.89, 7.65], [1.04, 4.27, 0.72], [3.34, 6.29, 9.13], [7.49, 0.97, 4.99], [3.25, 4.35, 10.37], [2.27, 9.52, 2.49]], "Li": [[9.89, 5.07, 1.79], [3.18, 10.36, 7.41], [5.77, 10.12, 4.82], [1.03, 6.45, 9.88], [10.39, 10.0, 3.45], [5.52, 1.56, 2.56], [7.89, 0.06, 7.67], [8.11, 2.8, 3.56], [2.32, 8.71, 4.9], [8.48, 9.25, 5.3], [1.75, 7.66, 7.07], [6.4, 10.49, 10.72], [3.24, 0.6, 0.03], [3.9, 4.24, 7.99]], "O": [[8.68, 9.31, 3.45], [2.7, 1.88, 6.57], [8.94, 6.54, 7.14], [10.68, 0.48, 7.93], [5.26, 8.55, 8.66], [5.38, 1.37, 8.72], [4.2, 4.05, 2.5], [8.5, 4.46, 2.93], [7.95, 10.53, 9.51], [5.84, 7.24, 6.35], [2.59, 5.17, 9.31], [9.75, 9.02, 6.89], [8.5, 4.34, 8.59], [0.22, 2.82, 6.1], [3.04, 7.51, 9.66], [8.5, 1.96, 5.34], [7.4, 2.1, 7.78], [10.31, 2.35, 3.68], [4.25, 10.7, 5.74], [5.37, 2.26, 6.52], [4.04, 2.28, 4.31], [6.83, 6.37, 8.65], [0.5, 7.25, 8.3], [10.53, 0.26, 5.36], [1.35, 9.33, 3.38], [2.07, 2.25, 2.74], [3.63, 9.31, 2.78], [6.16, 8.75, 2.75], [5.08, 1.31, 0.61], [1.13, 2.79, 8.47], [4.8, 8.79, 0.46], [6.95, 4.9, 6.5], [2.03, 9.97, 1.16], [8.16, 6.99, 2.29], [0.57, 5.5, 0.61], [4.49, 5.1, 5.49], [6.59, 6.01, 4.13], [10.27, 9.61, 0.07], [0.03, 0.7, 1.9], [4.16, 3.34, 9.72], [7.83, 9.11, 0.84], [6.79, 1.24, 3.87], [2.45, 6.87, 5.55], [6.32, 5.25, 1.66], [2.26, 3.72, 0.41], [1.64, 9.51, 6.62], [4.12, 5.32, 0.25], [6.88, 2.92, 10.18], [9.48, 2.18, 9.53], [1.02, 0.97, 10.28], [2.32, 4.44, 6.75], [7.35, 10.65, 5.81], [8.91, 8.09, 9.27], [2.31, 4.43, 4.22], [4.32, 6.16, 8.16], [0.13, 3.35, 1.35], [3.33, 10.16, 9.35], [4.34, 6.83, 2.33]], "Si": [[0.18, 1.62, 9.05], [7.85, 5.51, 7.72], [8.08, 2.85, 9.08], [0.49, 2.19, 2.38], [8.73, 9.37, 10.25], [4.73, 5.37, 1.71], [9.79, 7.7, 7.95], [10.09, 1.84, 5.19], [2.86, 5.36, 5.47], [0.62, 10.6, 0.64], [5.95, 5.79, 5.56], [7.44, 5.61, 2.78], [3.13, 3.28, 3.43], [5.35, 2.28, 10.12], [4.74, 8.38, 2.05], [5.61, 7.16, 7.96], [1.59, 3.0, 6.94], [4.03, 8.83, 9.75], [4.1, 1.51, 5.75], [0.21, 10.15, 6.72], [7.78, 8.57, 2.39]]}}, "density": {"method": "The volume that VASP's r²SCAN+rVV10 gave after the learned potential's quench.", "known_error": "It was 4% from the measured density (root mean square) in 45 oxide glasses and dense films.", "g_per_cm3": 2.25}, "thermal_conductivity": {"method": "Calculated by the harmonic theory of Allen and Feldman, in r²SCAN+rVV10 without spin, by our plane-wave PAW DFT code. That relaxed the cell's atoms again at its volume, to 0.003 eV/Å, and found its force constants by perturbation theory, at 500 eV and Γ. They were interpolated to 4×4×4 wavevectors, with the long-ranged forces of the Born charges. A mode's diffusivity sums its couplings to the others by the heat flux, and we gave that sum's delta function a Gaussian's standard deviation of 1.5 meV, which is four spacings of the lower half of the modes. The modes have Bose–Einstein statistics, and the structure is frozen at every temperature. Anharmonicity, the long free paths of sound waves, any electrons' heat and a film's interfaces are left out.", "known_error": "It usually reads low, and it failed its check on films. For about 55 bulk oxide glasses at room temperature, it gave a median 0.8 of the measured value, and 0.65 to 1.1 for eight in ten. About a quarter of those were measured as diffusivities, which we multiplied by our own heat capacities. For 19 oxide and nitride films the median was 0.8 too, but that range was 0.5 to 1.6, and it predicted the changes between one laboratory's films no better than assuming none. In–Zn and In–Ga–Zn oxides read 0.45 to 0.75, and no oxide of Hf or Zr could be checked. Other temperatures are nearly unchecked, and the cold values can be much lower still, as Si₃N₄'s was at 100 K.", "at_300_k_w_per_m_k": 0.871, "along_x_y_and_z_at_300_k_w_per_m_k": [0.921, 0.814, 0.877], "by_temperature_w_per_m_k": {"100 K": 0.412, "150 K": 0.587, "200 K": 0.713, "250 K": 0.803, "300 K": 0.871, "400 K": 0.963, "500 K": 1.02, "600 K": 1.06}}, "dielectric_response": {"method": "Perturbation theory in r²SCAN+rVV10 by our DFT code, on a shifted 2×2×2 mesh, with the ions' part from the harmonic modes at Γ. One soft mode can dominate that part in a cell.", "known_error": "These weren't themselves checked against measurements. In 356 oxide cells both constants were a median 2% above those of a method in VASP, whose static constant erred by about 25% against measured oxides. That one was 1.6 to 1.8 times too high for five of nine films with much La or Zr, and only 0.4 to 0.6 of the four highest measured constants, those of Nb₂O₅, SrTa₂O₆, LaLuO₃ and a bismuth borate.", "electronic_dielectric_constant": 2.29, "static_dielectric_constant": 5.32, "mean_born_charges_e": {"B": 2.11, "Li": 1.05, "O": -1.6, "Si": 3.13}}, "run_times": ["r²SCAN+rVV10 relaxation, perturbation theory with a field and Allen–Feldman sums in our DFT code (99 atoms): 371 s on 16 vCPUs (AMD EPYC)."]}